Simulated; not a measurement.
{"formula": "NbNi6Al", "space_group": "P4/mmm", "property": "orbital make-up of the electronic states", "method": {"name": "r²SCAN, with Löwdin's projections of the states", "program": "our DFT code", "known_error": "In our tests on 61 crystals, our DFT code and VASP agreed within 0.05 eV on a centre and 1 point on a share nine times in ten, but another choice of orbitals often changes a share by 10 to 60% of itself, and typically moves a centre by 0.1 eV, or by 0.3 for an early metal's d and 0.7 for a metal's p."}, "notes": ["Our DFT code projects the states on free atoms' orbitals, made orthogonal by Löwdin's method, and our own script averages over energy, so counts and shares are approximate.", "A shell's centre is the mean energy of the middle 80% of its filled states, over all its element's atoms, and its marks are the means around their 10% and 90% points. Its count includes its share of the bonds, so a formally empty shell has one too.", "Energies are from the Fermi level, and states are counted down to −12 eV, or −17 for Nb 4d and Al 3p. A shell may have gaps between its marks, so its centre is a mean and needn't be a level. Weight in a distant band can pull a mark far out, and the centre too.", "Densities of states are of both spins, and are converged to about 5%, except beside narrow peaks and in dips. Those at the Fermi level are averaged over about 0.1 eV, so beside a steep edge they take in its tail.", "The rest of the states lies in shells that aren't named, such as most elements' outer s, or in no orbital, as between the atoms. Most metals' empty p shells aren't projected on, so their neighbours' counts and shares take in part of that weight."], "values": {"filled_shells": {"Nb 4d": {"electrons_per_atom": 4.4, "centre_eV": -3.72, "lower_mark_eV": -5.5, "upper_mark_eV": -1.5}, "Ni 3d": {"electrons_per_atom": 8.8, "centre_eV": -2.27, "lower_mark_eV": -4.1, "upper_mark_eV": -0.9}, "Al 3p": {"electrons_per_atom": 2.5, "centre_eV": -4.41, "lower_mark_eV": -7.2, "upper_mark_eV": -1.7}}, "states_at_the_fermi_level_per_eV_per_atom": 0.15, "mean_states_per_eV_per_atom_in_ranges_from_the_fermi_level": {"−1.5 to 0 eV": 1.36, "−0.3 to 0 eV": 0.27, "0 to 0.3 eV": 0.17, "0 to 1.5 eV": 0.7}, "shares_at_the_fermi_level_percent": {"Ni 3d": 56, "Al 3p": 17, "Nb 4d": 11, "the rest": 15}, "states_at_the_fermi_level_per_eV_per_atom_of_its_element": {"Nb 4d": 0.14, "Ni 3d": 0.12, "Al 3p": 0.22}}, "structure": {"cell": {"a": 3.598, "c": 7.094}, "sites": [["Nb", "1a", 0, 0, 0], ["Ni", "1c", 0.5, 0.5, 0], ["Ni", "1d", 0.5, 0.5, 0.5], ["Ni", "4i", 0, 0.5, 0.2546], ["Al", "1b", 0, 0, 0.5]], "relaxed_in": "r²SCAN", "starting_structure": "a calculated one, made by putting other elements into a structure from the Materials Project or the Crystallography Open Database and relaxing it with the learned potential PET-OMat"}, "ground_state": {"method": "r²SCAN", "program": "our DFT code", "energy_above_hull_meV_per_atom": 0, "magnetic_order": "none"}, "notes_on_the_results": {"notes": ["Within 1.5 eV of the Fermi level the density of states, per eV and atom and averaged over about 0.1 eV, is highest (2.68) at −1.45 eV. Within 1.5 eV of the Fermi level it is lowest (0.15) at +0.05 eV."]}, "run_times": {"this_property": ["Our DFT code, r²SCAN single point with density of states (8 atoms, 500 k-points, 3,240-point k-mesh for the density of states): 35 s on 4 vCPUs (AMD EPYC)."]}}